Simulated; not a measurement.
{"property": "binding of a point defect to a dislocation", "host": "GaAs", "host_structure": "zinc-blende", "dislocation": "90° Shockley partial", "burgers_vector": "1/6⟨112⟩, 2.31 Å long", "line": "⟨110⟩", "glide_plane": "{111}", "core": "As core", "form": "glide set, with the double-period reconstruction", "defect": "Au in place of Ga", "series": ["Substitutes for Ga, and its vacancy, at the 90° Shockley partial (As core; double period) in GaAs, by defect", "Au in place of Ga at the dislocations of GaAs, by dislocation"], "definition": "The defect's energy in the perfect crystal less that at its best place found at the core, each over the same cell without it, so that a positive value means attraction. The defect is defined by the atoms added and removed, and may take any shape. The main value has the Fermi level at the middle of each method's own gap, and on each side the charge that HSE06 makes stable there, among those found. The cores' own bands keep their filling.", "cell": "A periodic cell of 576 atoms, 16.0 Å long along the line, has two straight dislocations of opposite sign, joined by a ribbon of intrinsic stacking fault. Each lies 20 Å from the nearest other, and the cell was strained to cancel its mean stress, except along the line. The two cores are chemically unlike, and can carry opposite charges, which shifts each one's electrostatic potential. One dislocation takes the defect.", "method": "Plane-wave PAW DFT in our DFT code, at 0 K, with no vibrations or spin–orbit coupling. Every run has a cutoff of 330 eV (the middle of its fade, and below the program's default for many elements), with our DFT code's larger frozen core for As, and Gaussian smearing of 0.01 eV. r²SCAN relaxed the structures, at its own lattice. The values in HSE06 and a dielectric-dependent r²SCAN hybrid (8.6% exact exchange, which is 1/ε∞ in r²SCAN) are single points on those. Each supercell's energy follows our DFT code's search for lower electronic states, magnetic ones included. The reference is a perfect supercell of 576 atoms with the same length along the line. Forces are under 0.02 eV/Å, at the k-point (¼, ¼, ¼). Charged cells have Kumagai and Oba's correction, with r²SCAN's static permittivity (a mean of 13.7), and the two cells are aligned by the potential at the atoms farthest from the cores. A charge counts only where our own test finds its carriers bound to the defect, and not spread through the cell or along a core. A carrier that only a hybrid's own relaxation would trap is missed.", "search": "At the core the learned potential PET-MAD made 65 relaxations, from unlike sites and from random leaps. At each charge of the main search another learned potential relaxed 45 starts. DFT relaxed 17 structures: the lowest of those and some sites picked for their strain or bonding, and at other charges its own lowest and some with a bond opened. The perfect crystal was searched likewise, with 9 in DFT.", "known_errors": "This kind of calculation missed its small check against measurements. In Si, r²SCAN binds neutral O 44% and neutral B 90% more strongly than measured, and neutral Au 53% more weakly, though measurements average over sites. A weaker check of sites, mostly against images of nitride alloys, passed with 9 of 10: in eight cases in GaN, AlN and diamond (four from one experiment) r²SCAN puts the solute on the observed side of the core, as its size alone would, and in GaN it picks the dislocation that gathers more Al, but not the one that gathers more Mg. Binding energies in other hosts, and the charge levels, are unchecked. In 15 repeats, a cell with 1.8 times the atoms changed r²SCAN's binding by 0.025 eV (3%) on average, and by up to 0.08 eV (20%) for a charged dopant in GaAs. In 5, a longer line changed it by 0.016 eV (1%) on average. In 29 random cases, two searches from different seeds, one twice as wide and neither with exchanges of atoms, gave main values within 0.05 eV in 25. For a vacancy and an interstitial in SiC they differed by 0.6 and 0.7 eV (19 and 66%). In 6 cases the energy at some charge differed by over 0.1 eV, so the other charges and the levels are less sure. On 67 bindings in 14 semiconductors, r²SCAN in VASP differed by 0.024 eV (2%) on average, and at most by 0.18 eV (43%), for Cu in InP. That leaves out five in which VASP ended in another spin state, and those in which it gave no value. In 58 tests of r²SCAN, PBEsol and RPBE on small cells, these settings gave forces within 0.5% of those at 600 eV with the default cores.", "doubts": ["A charged defect's binding here includes the electrostatic potential of a charged line, which depends on the distance to the other core, and in a real crystal on its screening."], "charge": {"at_the_core": -2, "in_the_perfect_crystal": -1}, "binding_energy_eV": {"r²SCAN": 1.19, "HSE06": 1.31, "dielectric-dependent r²SCAN hybrid": 1.27}, "agreement": "All find attraction. They span 0.12 eV, or 10% of their mean size.", "by_charge": {"+3": {"r²SCAN at the core": "not calculated", "r²SCAN in the perfect crystal": "leaves holes in a band"}, "+2": {"r²SCAN at the core": "not calculated", "r²SCAN in the perfect crystal": "4 As at 2.50 Å, 0.0 μB, and metastable, as freeing carriers to a band gains 0.08 eV"}, "+1": {"r²SCAN at the core": "not calculated", "r²SCAN in the perfect crystal": "4 As at 2.49–2.52 Å, 1.0 μB"}, "0": {"r²SCAN at the core": "4 As at 2.45–2.49 Å, 0.0 μB, and metastable, as freeing carriers to a band gains 0.91 eV", "r²SCAN in the perfect crystal": "4 As at 2.49–2.51 Å, 0.0 μB"}, "−1": {"r²SCAN at the core": "4 As at 2.49–2.56 Å, 1.0 μB", "r²SCAN in the perfect crystal": "4 As at 2.49–2.51 Å, 1.0 μB", "binding_eV": {"r²SCAN": 1.2, "HSE06": 1.26}}, "−2": {"r²SCAN at the core": "4 As at 2.49–2.56 Å, 0.0 μB", "r²SCAN in the perfect crystal": "4 As at 2.49 Å, 0.0 μB", "binding_eV": {"r²SCAN": 1.28, "HSE06": 1.32}}, "−3": {"r²SCAN at the core": "4 As at 2.49–2.56 Å, 1.0 μB, but not stable while the clean core is neutral, so the core itself may hold these carriers", "r²SCAN in the perfect crystal": "not calculated"}}, "charge_levels": {"about": "Transitions between the charges that count, in eV above the perfect crystal's valence edge, so with no shallow, hydrogen-like ones. HSE06 has only the charges that r²SCAN makes stable in or near its gap, at the core or in the crystal. The core's are given only within the window in which the clean core stays neutral, as judged by the clean array's bands and by opening a bond to trap two carriers. Here it's narrowed by a deeper trap, which separate runs found by relaxing a guest's charged form without the guest.", "r²SCAN": {"crystal's_gap": 0.96, "in_the_perfect_crystal": {"+1/0": 0.02, "0/−1": 0.27, "−1/−2": 0.57}, "window": [0.2, 0.51], "at_the_core": "none found", "binding_eV_with_the_Fermi_level_at_the_window's_ends": [1.13, 1.22]}, "HSE06": {"crystal's_gap": 1.36, "in_the_perfect_crystal": {"+1/0": 0.02, "0/−1": 0.36, "−1/−2": 0.7}, "window": [0.25, 0.78], "at_the_core": {"−1/−2": 0.64}, "binding_eV_with_the_Fermi_level_at_the_window's_ends": [1.15, 1.32]}}, "by_place": {"about": "r²SCAN's binding at each unlike place that it relaxed, with the charge 0 there and in the perfect crystal. It leaves out 8 where the defect didn't hold that charge or the other dislocation changed, which may be lower.", "columns": ["x from the core's middle (Å)", "y", "the clean site's volume (% over the crystal's)", "nearest atoms", "binding (eV)"], "rows": [[-11.3, -9.3, 0.1, "4 As at 2.49–2.51 Å", 0.09, "between the dislocations"], [-2.0, -6.3, -3.8, "4 As at 2.45–2.49 Å", 0.02]]}, "structures_in_r²SCAN": {"about": "Of the main states. Atoms are given in Å from the guest, with z along the line, and at the core y normal to {111}. The crystal's nearest neighbours are 2.45 Å apart. A Löwdin charge depends on its basis, and suits only a comparison of the two places.", "clean_core": {"period_ang": 8.02, "in_8.02_ang_of_line": {"rings_of_3_4_5_or_7_atoms": {"5": 4, "7": 8}, "atoms_without_their_four_usual_neighbours": {"As bonded to 1 As and 3 Ga": 4}}, "shortest_and_longest_bonds_ang": {"Ga–As": [2.39, 2.58], "As–As": [2.51, 2.51]}, "least_and_greatest_bond_angle_deg": [94, 133]}, "at_the_core": {"ang_from_the_core's_middle": 0.8, "side": "away from the extra half-plane (stretched)", "clean_site's_Voronoi_volume_percent_over_the_crystal's": 3.0, "clean_site's_neighbours": {"As": 4}, "electron's_potential_energy_at_the_clean_site_over_the_far_atoms'_eV": -0.47, "nearest_atoms": "4 As at 2.49–2.56 Å", "ang_off_its_site": 0.26, "host_atoms_that_moved_over_0.3_bonds": 0, "Lowdin_charge_e": 0.61, "moment_added_to_the_cell_muB": 0.0, "charge_correction_eV": 0.21, "atoms": ["Au 0.00 0.00 0.00", "As 0.04 -1.18 2.20", "As 0.75 2.31 -0.59", "As 1.33 -1.08 -1.90", "As -2.22 -1.07 -0.71", "Ga -0.42 3.05 1.40", "Ga -3.37 -0.17 1.19", "As -2.86 2.27 1.34", "Ga 0.59 -3.54 1.62", "As 3.69 -1.16 -0.98", "As -2.25 -1.18 3.13", "Ga -0.40 3.12 -2.58", "Ga 1.46 -0.13 3.82", "Ga -3.13 -0.15 -2.72", "As 0.87 2.28 3.46", "Ga 0.84 -3.44 -2.47", "Ga -2.62 -3.45 -0.67"]}, "in_the_perfect_crystal": {"nearest_atoms": "4 As at 2.49–2.51 Å", "ang_off_its_site": 0.02, "host_atoms_that_moved_over_0.3_bonds": 0, "Lowdin_charge_e": 0.67, "moment_added_to_the_cell_muB": 1.0, "guest's_Hirshfeld_moment_muB": 0.2, "charge_correction_eV": 0.06, "atoms": ["Au 0.00 0.00 0.00", "As 0.09 2.49 -0.02", "As -2.32 -0.92 -0.02", "As 1.16 -0.82 2.06", "As 1.14 -0.81 -2.08", "Ga -1.09 3.25 1.97", "Ga -3.43 -0.05 1.96", "Ga -1.10 3.26 -1.99", "Ga -3.44 -0.05 -1.99", "Ga 3.44 -0.01 -2.02", "Ga 1.16 -3.24 -2.02", "Ga 3.45 -0.02 2.02", "Ga 1.16 -3.25 2.02", "Ga 0.04 -0.03 4.04", "Ga 0.03 -0.02 -4.06", "Ga 2.35 3.32 -0.01", "Ga -2.35 -3.32 -0.01"]}}, "run_times": ["r²SCAN relaxation of the host alone in the dipole's cell, with a search for lower electronic states, in our DFT code (576 atoms): 49 s on one H100.", "a search of a defect's sites and shapes, with the learned potential PET-MAD, 2 runs (576 atoms): 164 to 255 s each on 16 vCPUs (AMD EPYC, Intel Xeon).", "r²SCAN relaxation of the defect in the dipole's cell, with a search for lower electronic states, in our DFT code, 17 runs (576 atoms): 67 to 332 s each on one H100.", "relaxations with a learned potential, and not DFT, 11 runs (576 atoms): 4 to 12 s each on one shared H100.", "HSE06 single point of the defect in the dipole's cell, with a search for lower electronic states, in our DFT code, 3 runs (576 atoms): 120 to 126 s each on one H100.", "HSE06 single point of the host alone in the dipole's cell, with a search for lower electronic states, in our DFT code (576 atoms): 87 s on one H200.", "r²SCAN relaxation of carriers that the clean core traps, in the dipole's cell, with a search for lower electronic states, in our DFT code, 2 runs (576 atoms): 57 to 72 s each on one H200.", "HSE06 single point of carriers that the clean core traps, in the dipole's cell, with a search for lower electronic states, in our DFT code (576 atoms): 92 s on one H200.", "dielectric-dependent r²SCAN hybrid single point of the defect in the dipole's cell, with a search for lower electronic states, in our DFT code (576 atoms): 146 s on one H100.", "dielectric-dependent r²SCAN hybrid single point of the host alone in the dipole's cell, with a search for lower electronic states, in our DFT code (576 atoms): 120 s on one H200.", "r²SCAN relaxation of the host alone in the perfect supercell, with a search for lower electronic states, in our DFT code (576 atoms): 41 s on one H100.", "r²SCAN relaxation of the defect in the perfect supercell, with a search for lower electronic states, in our DFT code, 9 runs (576 atoms): 65 to 226 s each on one H100.", "HSE06 single point of the defect in the perfect supercell, with a search for lower electronic states, in our DFT code, 5 runs (576 atoms): 120 to 386 s each on one H100.", "HSE06 single point of the host alone in the perfect supercell, with a search for lower electronic states, in our DFT code (576 atoms): 87 s on one H200.", "dielectric-dependent r²SCAN hybrid single point of the defect in the perfect supercell, with a search for lower electronic states, in our DFT code (576 atoms): 200 s on one H100.", "dielectric-dependent r²SCAN hybrid single point of the host alone in the perfect supercell, with a search for lower electronic states, in our DFT code (576 atoms): 114 s on one H200."]}